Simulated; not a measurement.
{"title": "On fluorinated α-Al₂O₃(0001), with 10.2 F per nm², Hacac hands one acac to one Al atom, and leaves with one of the surface's halogen atoms", "sort": "barrier of a ligand exchange", "process": "A model of a step in thermal atomic layer etching. Materials and reagents are varied systematically, so this pair needn't be a known or workable etch.", "equation": "F* + Hacac → acac* + HF", "notation": "A star marks what is bound to the surface. Each gas is the one written molecule, though some would condense or form dimers, as those of Al and Ga do strongly. acac is acetylacetonate.", "surface": "fluorinated α-Al₂O₃(0001), with 10.2 F per nm². The reacting atom is one of the top Al atoms, chosen for its bonds to F. It starts with 2 O and 2 F as neighbours, of which 1 F is terminal. Only paths that hand the ligand to that atom were searched.", "series": [{"series": "On fluorides and fluorinated surfaces, Hacac hands one acac to a metal atom, and leaves with one of the surface's halogen atoms", "what_changes": "the surface", "here": "fluorinated α-Al₂O₃(0001), with 10.2 F per nm²"}, {"series": "On surfaces of Al₂O₃ that end in a halide, Hacac hands one acac to a metal atom, and leaves with one of the surface's halogen atoms", "what_changes": "the face or the site", "here": "fluorinated α-Al₂O₃(0001), with 10.2 F per nm²"}, {"series": "On fluorinated α-Al₂O₃(0001), with 10.2 F per nm², a reagent hands one acac to one Al atom, and leaves with one of the surface's halogen atoms", "what_changes": "the reagent", "here": "Hacac"}, {"series": "On fluorinated α-Al₂O₃(0001), with 10.2 F per nm², HL hands one L to one Al atom, and leaves with one of the surface's halogen atoms", "what_changes": "the ligand L", "here": "acac"}], "method": {"slab": "The slab was cut from the bulk crystal, with 4 Al–O₃–Al layers, of which the lowest is held. Some of the top layer's O were each exchanged for two F, at places that were sought with the learned potential PET-MAD and ranked in r²SCAN+rVV10. Its back has the same ending, which is held too. For this record DFT relaxed all but the 42 held atoms of the slab's 154 (Al₅₆O₇₀F₂₈), in a periodic cell of 12.58 by 12.58 Å at 120° (1.37 nm²) that is 27.5 Å high.", "dft": "Plane-wave PAW DFT, with a cutoff of 570 eV (around which the plane waves fade out), the Γ point alone, Gaussian smearing of 0.02 eV and a dipole correction. Each gas is one molecule in a box, at the same cutoff. Structures were converged on r²SCAN+rVV10's own forces, to 0.03 eV/Å unless a doubt says otherwise, by our optimiser, in which a learned potential only chooses the next point. Each energy is then a single point with a search for lower electronic states, magnetic ones included. The values in HSE06-D3(BJ), rev-vdW-DF2, RPBE and ωB97M-V are such single points on r²SCAN+rVV10's structures, and not those methods' own minima or saddles. RPBE has no dispersion term, so can put a state that dispersion binds, as it does a large adsorbed molecule, far too high.", "search": "Paths were searched with the potential PET-MAD (PET-MAD-S 1.6, learned from r²SCAN without spin), with D3(BJ) added. From 30 choices of reacting atoms it relaxed 224 poses with the bonds half made, tried to climb from 33 of them to saddles, and drove the bonds from 20 other starts, and found 10 paths, repeats included. The choices were of these sorts: H goes to a terminal F of the same Al atom; H goes to a terminal F that isn't bonded to that Al atom; H goes to a bridging F of the same Al atom; H goes to a bridging F that isn't bonded to that Al atom. 5 of the lowest paths were then tried in DFT. The record gives one that runs downhill from the gas if there is one, and otherwise the lowest, preferring those without side reactions. Each saddle has a negative curvature in DFT, and was followed down on both sides. A lower path, or another reaction altogether, may exist. Any barrier between the gas and the path's start wasn't searched for in DFT. Where a path's products lie above its saddle, it was ranked mostly by their energy in the potential. The potential also searched for deeper bound states, from about 30 starts in which the ligand had already passed. In r²SCAN+rVV10, none had a rise to the products over 0.1 eV above the path's largest.", "zero_point_terms": "They are harmonic, from the vibrations of 20 atoms at and around the reacting bonds, with all the others held.", "warnings": "The optimiser's points go through the program's interface for dynamics, which can warn of a trajectory's energy whenever the search jumps to an unrelated structure. A real change of electronic state at a given structure shows against its single point, and is then listed as a doubt."}, "known_errors": ["This sort missed our check against the temperatures at which chlorosilanes begin to exchange Cl for F on fluoride powders, which tests only an order. Over 14 cases, the path's highest point over the free reagent in r²SCAN+rVV10 put 16 of 22 like pairs (73%) in the measured order, where the mark was 75% and chance gives 50%. No other reagent or sort of surface was tested. Si(CH₃)₄, which doesn't react, lay above SiCl₄ on 5 of the 5 fluorides that have both values, where the mark was 5 of 6. No single step's measured barrier was found.", "A search with twice the effort and another seed led DFT to a highest saddle or a product over 0.1 eV lower in 8 of 28 repeated cases (by up to 1.19 eV), and to another sort of outcome in 3. On bare oxides alone, it found a lower one in 4 of 7. A finer k-mesh changed 14 cases' energies by 0.003 eV on average (0.4% of their mean size), and by at most 0.01.", "Molecules and crystals passed our check of the changes between like cases, against measured or tabulated enthalpies, which include the vibrations that these energies lack. r²SCAN+rVV10's mean errors, with their shares of the enthalpies' mean size, were 0.17 eV (5%) for 19 sublimations of halides, 0.10 eV (9%) for 13 gaseous dimers and adducts, 0.31 eV (33%) for 9 gas reactions that each exchange two to four F for Cl (half of it from InF₃ alone) and 0.33 eV (35%) for 4 reactions that form gaseous acetylacetonates. In the first two groups its values mostly lie above the enthalpies. On r²SCAN+rVV10's structures the four shares were 4, 8, 50 and 52% in HSE06-D3(BJ); 11, 10, 39 and 46% in rev-vdW-DF2; 43, 42, 41 and 53% in RPBE; 4, 5, 35 and 24% in ωB97M-V.", "Energies are electronic ones, extrapolated to no smearing, with no zero-point, thermal or entropy terms and no spin–orbit coupling. They hold for this slab and coverage, and the slab's size wasn't varied for this case."], "reacting_bonds": {"site_and_mechanism": "H goes to a terminal F of the same Al atom", "bonds_to_form": ["O162–Al144", "H155–F153"], "bonds_to_break": ["H155–O162"], "bonds_free_to_break_or_stay": ["F153–Al144"]}, "outcome": "One saddle was found on the path.", "values": [{"quantity": "barrier", "definition": "The energy of the saddle less that of the adsorbed complex. The path itself starts 0.10 eV above the latter, and no barrier between those two was calculated.", "eV": {"r²SCAN+rVV10": 0.75, "HSE06-D3(BJ)": 0.79, "rev-vdW-DF2": 0.73, "RPBE": 0.87, "ωB97M-V": 0.8}, "agreement": "The slab's 4 methods with dispersion span 0.07 eV, or 9% of r²SCAN+rVV10's value.", "zero_point_term_to_add_eV": {"r²SCAN+rVV10": -0.13}}, {"quantity": "saddle's energy from the gas", "definition": "The energy of the saddle less that of the reactants apart. It's negative where the saddle lies below the gas's level.", "eV": {"r²SCAN+rVV10": -1.15, "HSE06-D3(BJ)": -1.01, "rev-vdW-DF2": -0.86, "RPBE": 0.37, "ωB97M-V": -1.12}, "agreement": "The slab's 4 methods with dispersion agree on the sign, and span 0.29 eV, or 25% of r²SCAN+rVV10's value. RPBE, without dispersion, has the opposite sign to r²SCAN+rVV10.", "zero_point_term_to_add_eV": {"r²SCAN+rVV10": -0.04}}, {"quantity": "reverse barrier", "definition": "The energy of the saddle less that of the path's end.", "eV": {"r²SCAN+rVV10": 0.59, "HSE06-D3(BJ)": 0.69, "rev-vdW-DF2": 0.61, "RPBE": 0.86, "ωB97M-V": 0.68}, "agreement": "The slab's 4 methods with dispersion span 0.10 eV, or 17% of r²SCAN+rVV10's value.", "zero_point_term_to_add_eV": {"r²SCAN+rVV10": -0.09}}, {"quantity": "adsorption energy", "definition": "The energy of the adsorbed complex less that of the reactants apart. It's negative where the gas binds, before it reacts. Only places near the reacting sites were searched.", "eV": {"r²SCAN+rVV10": -1.91, "HSE06-D3(BJ)": -1.8, "rev-vdW-DF2": -1.59, "RPBE": -0.51, "ωB97M-V": -1.92}, "agreement": "The slab's 4 methods with dispersion agree on the sign, and span 0.33 eV, or 17% of r²SCAN+rVV10's value. RPBE, without dispersion, has the same sign as r²SCAN+rVV10.", "zero_point_term_to_add_eV": {"r²SCAN+rVV10": 0.09}}, {"quantity": "reaction energy", "definition": "The energy of the products apart less that of the reactants apart. It's negative where the step releases energy. The surface after was relaxed from this path's end, and may not be in its lowest form.", "eV": {"r²SCAN+rVV10": -1.23, "HSE06-D3(BJ)": -1.29, "rev-vdW-DF2": -1.05, "RPBE": -0.38, "ωB97M-V": -1.34}, "agreement": "The slab's 4 methods with dispersion agree on the sign, and span 0.29 eV, or 24% of r²SCAN+rVV10's value. RPBE, without dispersion, has the same sign as r²SCAN+rVV10.", "zero_point_term_to_add_eV": {"r²SCAN+rVV10": -0.03}}, {"quantity": "reaction energy before anything leaves", "definition": "The energy of the path's end less that of the reactants apart.", "eV": {"r²SCAN+rVV10": -1.74, "HSE06-D3(BJ)": -1.7, "rev-vdW-DF2": -1.47, "RPBE": -0.49, "ωB97M-V": -1.8}, "agreement": "The slab's 4 methods with dispersion agree on the sign, and span 0.33 eV, or 19% of r²SCAN+rVV10's value. RPBE, without dispersion, has the same sign as r²SCAN+rVV10.", "zero_point_term_to_add_eV": {"r²SCAN+rVV10": 0.05}}, {"quantity": "desorption energy of what leaves", "definition": "The energy of the products apart less that of the path's end. It includes the surface's relaxation afterwards, and no barrier to it was searched for.", "eV": {"r²SCAN+rVV10": 0.52, "HSE06-D3(BJ)": 0.41, "rev-vdW-DF2": 0.42, "RPBE": 0.11, "ωB97M-V": 0.46}, "agreement": "The slab's 4 methods with dispersion agree on the sign, and span 0.11 eV, or 21% of r²SCAN+rVV10's value. RPBE, without dispersion, has the same sign as r²SCAN+rVV10.", "zero_point_term_to_add_eV": {"r²SCAN+rVV10": -0.08}}], "rate_constants": {"about": "log₁₀ of rates in s⁻¹ over one saddle at one site, by harmonic transition-state theory. Each takes its method's energies, and r²SCAN+rVV10's quantum vibrations of the atoms that the zero-point terms cover, with those under 50 cm⁻¹ raised to that. The spread is that of the methods with dispersion. It isn't the whole error, since tunnelling, other paths, anharmonic motion and the other atoms' entropy are left out. None is given where a barrier is too low for the theory, or from a molecule that the method binds by under 3kT. They haven't been checked against measurements, and aren't rates of growth or etching.", "tables": [{"of": "From the adsorbed complex over the saddle. The molecule can desorb instead, so this doesn't rank gases by how readily they react.", "rates": [{"celsius": 150, "log10_per_second": {"r²SCAN+rVV10": 4.9, "HSE06-D3(BJ)": 4.4, "rev-vdW-DF2": 5.2, "RPBE": 3.4, "ωB97M-V": 4.3}, "spread_in_decades": 0.9}, {"celsius": 250, "log10_per_second": {"r²SCAN+rVV10": 6.3, "HSE06-D3(BJ)": 5.9, "rev-vdW-DF2": 6.6, "RPBE": 5.2, "ωB97M-V": 5.8}, "spread_in_decades": 0.8}, {"celsius": 350, "log10_per_second": {"r²SCAN+rVV10": 7.3, "HSE06-D3(BJ)": 7.0, "rev-vdW-DF2": 7.5, "RPBE": 6.3, "ωB97M-V": 6.9}, "spread_in_decades": 0.6}]}, {"of": "Backwards from the path's end over the saddle. The molecule can desorb instead, so this doesn't rank gases by how readily they react.", "rates": [{"celsius": 150, "log10_per_second": {"r²SCAN+rVV10": 6.2, "HSE06-D3(BJ)": 5.0, "rev-vdW-DF2": 6.0, "RPBE": null, "ωB97M-V": 5.2}, "spread_in_decades": 1.2}, {"celsius": 250, "log10_per_second": {"r²SCAN+rVV10": 7.4, "HSE06-D3(BJ)": 6.4, "rev-vdW-DF2": 7.2, "RPBE": null, "ωB97M-V": 6.5}, "spread_in_decades": 1.0}, {"celsius": 350, "log10_per_second": {"r²SCAN+rVV10": 8.1, "HSE06-D3(BJ)": 7.3, "rev-vdW-DF2": 8.0, "RPBE": null, "ωB97M-V": 7.4}, "spread_in_decades": 0.8}]}]}, "states": {"about": "All of these are r²SCAN+rVV10's, unless a key names another method. An atom's number is its place in the cell, and a bonded neighbour is any atom within about 1.3 times the sum of the covalent radii, which at a saddle can be a mere contact. Energies count from the surface before the step, with any arriving gas far away. An imaginary wavenumber is from DFT's curvature along a direction that the optimiser's model gave, so its size is a lower limit. Stiff vibrations are the harmonic ones above 1300 cm⁻¹, of the atoms around the reacting bonds alone. A slab's gap and edges are those of the whole thin slab at its k-points, surface states and underside included, so they aren't the material's own. Where a molecule has no bound empty level, its LUMO is a state of its box. The dipole is the whole cell's, and is positive where its positive end is on top. A bond is called parted once it's over a fifth longer than at first, so its atoms can still be bonded neighbours.", "in_order": [{"state": "the surface before the step", "is": "a minimum", "lengths_Å": {"F153–Al144": 1.63}, "bonded_neighbours_Å": {"Al144": "F153 1.63, F137 1.87, O130 1.75, O125 1.75", "F153": "Al144 1.63"}, "bader_charges_e": {"Al144": 2.6, "F153": -0.86}, "gap_eV": {"r²SCAN+rVV10": 6.53, "HSE06-D3(BJ)": 7.62}, "band_edges_from_the_vacuum_eV": {"r²SCAN+rVV10": {"highest_filled": -10.26, "lowest_empty": -3.73}, "HSE06-D3(BJ)": {"highest_filled": -11.18, "lowest_empty": -3.56}}, "dipole_e_Å": -0.01}, {"state": "the arriving gas", "is": "a molecule of C₅H₈O₂", "lengths_Å": {"H155–O162": 1.03}, "bonded_neighbours_Å": {"H155": "O162 1.03", "O162": "H155 1.03, C160 1.31"}, "bader_charges_e": {"H155": 0.64, "O162": -1.2}, "homo_lumo_gap_eV": {"r²SCAN+rVV10": 4.08, "HSE06-D3(BJ)": 4.96}}, {"state": "the adsorbed complex", "is": "a minimum off the path, the lowest that was found with the gas whole, which may lie at another site", "energy_eV": -1.91, "lengths_Å": {"H155–O162": 0.98, "O156–Al144": 1.78, "H155–F149": 1.67}, "bonded_neighbours_Å": {"Al144": "F153 1.67, O156 1.78, O125 1.80, O130 1.80", "F149": "Al143 1.67", "H155": "O162 0.98", "O156": "C157 1.27, Al144 1.78", "O162": "H155 0.98, C160 1.32"}, "bader_charges_e": {"Al144": 2.61, "F149": -0.86, "H155": 0.66, "O156": -1.37, "O162": -1.21, "sum over the atoms from the gas": 0.04}, "gap_eV": {"r²SCAN+rVV10": 3.85, "HSE06-D3(BJ)": 4.71}, "dipole_e_Å": 1.6, "other_bonds_since_the_reactants": "Al144–O156 formed, and F137–Al144 parted"}, {"state": "the path's start", "is": "a minimum", "energy_eV": -1.81, "lengths_Å": {"O162–Al144": 2.75, "H155–F153": 3.26, "H155–O162": 0.98, "F153–Al144": 1.67}, "other_bonds_since_the_reactants": "Al144–O156 formed, and F137–Al144 parted"}, {"state": "the saddle", "is": "a saddle", "energy_eV": -1.15, "lengths_Å": {"O162–Al144": 2.07, "H155–F153": 1.18, "H155–O162": 1.17, "F153–Al144": 1.87}, "angles_deg": {"H155–O162–Al144": 72, "F153–Al144–O162": 68, "O162–H155–F153": 140, "Al144–F153–H155": 80}, "imaginary_wavenumber_per_cm": 389, "bonded_neighbours_Å": {"Al144": "O125 1.81, O130 1.82, O156 1.83, O162 2.07, F153 1.87, F137 2.18", "F153": "H155 1.18, Al144 1.87", "H155": "O162 1.17, F153 1.18", "O162": "H155 1.17, C160 1.34, Al144 2.07"}, "bader_charges_e": {"Al144": 2.62, "F153": -0.8, "H155": 0.67, "O162": -1.31}, "gap_eV": {"r²SCAN+rVV10": 3.84, "HSE06-D3(BJ)": 4.71}, "dipole_e_Å": 1.48, "other_bonds_since_the_reactants": "Al144–O156 formed"}, {"state": "the path's end", "is": "a minimum", "energy_eV": -1.74, "lengths_Å": {"O162–Al144": 1.79, "H155–F153": 0.94, "H155–O162": 3.46, "F153–Al144": 3.0}, "bonded_neighbours_Å": {"Al144": "O130 1.79, O125 1.79, O162 1.79, O156 1.79, F137 2.38", "F153": "H155 0.94", "H155": "F153 0.94", "O162": "C160 1.30, Al144 1.79"}, "bader_charges_e": {"Al144": 2.6, "F153": -0.77, "H155": 0.75, "O162": -1.37}, "gap_eV": {"r²SCAN+rVV10": 3.89, "HSE06-D3(BJ)": 4.74}, "dipole_e_Å": 1.35, "other_bonds_since_the_reactants": "Al144–O156 formed, and F137–Al144 parted"}, {"state": "the surface after the step", "is": "a minimum", "lengths_Å": {"O162–Al144": 1.79}, "bonded_neighbours_Å": {"Al144": "O130 1.77, O125 1.78, O162 1.79, O156 1.80, F137 2.39", "O162": "C160 1.30, Al144 1.79"}, "bader_charges_e": {"Al144": 2.6, "O162": -1.37}, "gap_eV": {"r²SCAN+rVV10": 3.92, "HSE06-D3(BJ)": 4.76}, "band_edges_from_the_vacuum_eV": {"r²SCAN+rVV10": {"highest_filled": -7.07, "lowest_empty": -3.15}, "HSE06-D3(BJ)": {"highest_filled": -7.57, "lowest_empty": -2.81}}, "dipole_e_Å": 1.36, "other_bonds_since_the_reactants": "Al144–O156 formed, and F137–Al144 parted"}, {"state": "the leaving gas", "is": "a molecule of HF", "lengths_Å": {"H155–F153": 0.92}, "stiff_vibrations_per_cm": [4093], "bonded_neighbours_Å": {"F153": "H155 0.92", "H155": "F153 0.92"}, "bader_charges_e": {"F153": -0.72, "H155": 0.72}, "homo_lumo_gap_eV": {"r²SCAN+rVV10": 9.74, "HSE06-D3(BJ)": 10.74}}]}, "structures": {"about": "Positions in Å of the reacting groups and the atoms that hold them, with the vacuum along +z. The minima and saddles are r²SCAN+rVV10's. The slab is periodic in its plane, so two bonded atoms may be printed a cell apart.", "the path's start": "O125 6.85 0.38 14.76; O130 4.10 -0.03 14.77; F137 5.06 2.69 14.64; Al144 5.42 0.57 15.84; F153 5.57 1.86 16.88; H155 2.42 1.19 17.36; O156 5.62 -0.74 17.06; C157 5.61 -0.79 18.33; C158 6.81 -1.38 18.99; C159 4.55 -0.33 19.14; C160 3.41 0.33 18.73; C161 2.37 0.78 19.68; O162 3.21 0.62 17.46; H163 6.81 -1.24 20.06; H164 7.71 -0.96 18.54; H165 6.82 -2.45 18.76; H166 4.65 -0.49 20.20; H167 2.21 1.86 19.58; H168 2.63 0.55 20.71; H169 1.42 0.30 19.43", "the saddle": "O125 6.83 0.38 14.74; O130 4.09 0.01 14.76; F137 5.08 2.62 14.71; Al144 5.40 0.74 15.79; F153 6.49 1.85 16.84; H155 5.42 2.25 17.16; O156 5.27 -0.57 17.07; C157 4.53 -0.69 18.10; C158 4.55 -2.00 18.79; C159 3.74 0.36 18.64; C160 3.73 1.65 18.19; C161 3.18 2.79 18.96; O162 4.29 1.98 17.02; H163 4.01 -1.97 19.74; H164 5.58 -2.32 18.93; H165 4.09 -2.74 18.14; H166 3.21 0.14 19.56; H167 4.01 3.47 19.20; H168 2.70 2.46 19.88; H169 2.48 3.35 18.35", "the path's end": "O125 6.83 0.42 14.76; O130 4.07 -0.05 14.78; F137 5.09 2.66 14.64; Al144 5.39 0.60 15.80; F153 7.65 1.71 17.43; H155 8.05 2.56 17.54; O156 5.73 -0.61 17.08; C157 5.55 -0.48 18.35; C158 6.02 -1.60 19.20; C159 4.94 0.64 18.92; C160 4.55 1.75 18.18; C161 3.89 2.91 18.82; O162 4.72 1.84 16.90; H163 5.92 -1.38 20.25; H164 7.06 -1.82 18.95; H165 5.46 -2.51 18.95; H166 4.79 0.65 19.99; H167 4.44 3.83 18.58; H168 3.80 2.80 19.90; H169 2.89 3.03 18.38"}, "run_times": ["search for a molecule's low forms with the learned potential OrbMol-v2, 2 runs (2 to 15 atoms): 16 to 105 s each on 8 vCPUs (AMD EPYC).", "search for the step's paths with the learned potential PET-MAD and D3(BJ) (169 atoms): 6,971 s on 16 vCPUs (AMD EPYC).", "r²SCAN+rVV10 relaxation, with the learned potential PET-MAD choosing the steps, 13 runs (154 to 169 atoms): 49 to 509 s each on 16 vCPUs (AMD EPYC, Intel Xeon).", "r²SCAN+rVV10 single point, with a search for lower electronic states, 15 runs (154 to 169 atoms): 59 to 302 s each on 16 vCPUs (AMD EPYC, Intel Xeon).", "r²SCAN+rVV10 relaxation of a molecule in the DFT code, with the learned potential PET-MAD choosing the steps, 3 runs (2 to 15 atoms): 15 to 29 s each on 8 vCPUs (AMD EPYC, Intel Xeon).", "r²SCAN+rVV10 single point of a molecule in the DFT code, with a search for lower electronic states, 5 runs (2 to 15 atoms): 14 to 48 s each on 8 vCPUs (AMD EPYC, Intel Xeon).", "r²SCAN+rVV10 search for saddles and their ends in the DFT code, with the learned potential PET-MAD choosing the steps (169 atoms): 966 s on 16 vCPUs (AMD EPYC).", "rev-vdW-DF2 single point of a molecule in the DFT code, with a search for lower electronic states, 4 runs (2 to 15 atoms): 14 to 31 s each on 8 vCPUs (AMD EPYC).", "RPBE single point of a molecule in the DFT code, with a search for lower electronic states, 4 runs (2 to 15 atoms): 8 to 18 s each on 8 vCPUs (AMD EPYC).", "HSE06-D3(BJ) single point of a molecule in the DFT code, with a search for lower electronic states, 3 runs (2 to 15 atoms): 13 to 35 s each on 8 vCPUs (AMD EPYC).", "ωB97M-V single point of a molecule in the DFT code, with a search for lower electronic states, 3 runs (2 to 15 atoms): 36 to 111 s each on 8 vCPUs (AMD EPYC).", "rev-vdW-DF2 single point, with a search for lower electronic states, 3 runs (154 to 167 atoms): 57 to 152 s each on 16 vCPUs (AMD EPYC, Intel Xeon).", "RPBE single point, with a search for lower electronic states, 3 runs (154 to 167 atoms): 25 to 67 s each on 16 vCPUs (AMD EPYC).", "HSE06-D3(BJ) single point, with a search for lower electronic states, 3 runs (154 to 167 atoms): 15 to 18 s each on one H200.", "ωB97M-V single point, with a search for lower electronic states, 3 runs (154 to 167 atoms): 22 to 37 s each on one H200.", "rev-vdW-DF2 single points on 4 structures in the DFT code, with a search for lower electronic states (169 atoms): 215 s on 16 vCPUs (AMD EPYC).", "RPBE single points on 4 structures in the DFT code, with a search for lower electronic states (169 atoms): 161 s on 16 vCPUs (AMD EPYC).", "HSE06-D3(BJ) single points on 4 structures in the DFT code, with a search for lower electronic states (169 atoms): 1,506 s on 16 vCPUs (Intel Xeon).", "ωB97M-V single points on 4 structures in the DFT code, with a search for lower electronic states (169 atoms): 3,426 s on 16 vCPUs (AMD EPYC).", "r²SCAN+rVV10 force constants by finite differences in the DFT code, 5 runs (154 to 169 atoms): 257 to 2,583 s each on 16 vCPUs (AMD EPYC, Intel Xeon).", "r²SCAN+rVV10 force constants by finite differences in the DFT code, 2 runs (2 to 15 atoms): 41 to 389 s each on 8 vCPUs (AMD EPYC).", "search for bound states with the learned potential PET-MAD and D3(BJ) (169 atoms): 413 s on 16 vCPUs (Intel Xeon).", "search for low forms with the learned potential PET-MAD and D3(BJ) (167 atoms): 3,370 s on 16 vCPUs (AMD EPYC).", "r²SCAN+rVV10 relaxation of a molecule in the DFT code, with the learned potential OrbMol-v2 choosing the steps, 2 runs (2 to 15 atoms): 12 to 28 s each on 16 vCPUs (AMD EPYC).", "HSE06-D3(BJ) single point of a molecule in the DFT code, with a search for lower electronic states (15 atoms): 13 s on one H200.", "ωB97M-V single point of a molecule in the DFT code, with a search for lower electronic states (15 atoms): 21 s on one H200."]}